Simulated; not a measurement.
{"formula": "RbCuGa2Br8", "space_group": "P-3", "property": "effective masses", "method": {"name": "r²SCAN+rVV10 without spin–orbit coupling or phonons, as the bare bands' conductivity masses, averaged over each edge's carriers at 300 K", "program": "The DFT code and BoltzTraP2 26.3.1"}, "notes": ["A carrier's mass is the harmonic mean over directions.", "The distance to the next band is the least at one k-point, among the states within 0.1 eV of the edge.", "The remaining notes are on the crystal's structure and ground state.", "r²SCAN binds monovalent Cu in halides too weakly against divalent Cu and the metal, by 0.3 to 0.5 eV for each Cu atom in our tests against measurement. So it makes the real CuCl, CuBr and CuI unstable, and halides with less Cu too stable.", "r²SCAN+rVV10 puts Cu's and Ag's filled d levels too high, so such a compound's gap is typically 1 to 2 eV too narrow, and can close."], "caution": "Some of these results are doubtful; see the notes after them.", "values": {"electron_mass_mₑ": 0.38, "electron_masses_by_direction_mₑ": {"in the ab plane": 0.38, "along c": 0.39}, "electron_density_of_states_mass_mₑ": 0.37, "effective_density_of_conduction_states_at_300_K_per_cm3": 5.7e+18, "conduction_bottom_at": "Γ", "distance_to_the_next_conduction_band_eV": 0.74, "hole_mass_mₑ": 13, "hole_masses_by_direction_mₑ": {"in the ab plane": 14, "along c": 12}, "hole_density_of_states_mass_mₑ": 19, "effective_density_of_valence_states_at_300_K_per_cm3": 2.1e+21, "valence_top_at": "M", "distance_to_the_next_valence_band_eV": 0.0}, "structure": {"cell": {"a": 6.591, "c": 9.33}, "sites": [["Rb", "1a", 0, 0, 0], ["Cu", "1b", 0, 0, 0.5], ["Ga", "2d", "1/3", "2/3", 0.2559], ["Br", "2d", "1/3", "2/3", 0.0053], ["Br", "6g", -0.0024, 0.3223, 0.3318]], "relaxed_in": "r²SCAN+rVV10", "starting_structure": "a calculated one from the Alexandria database"}, "ground_state": {"method": "r²SCAN+rVV10", "program": "dft", "energy_above_hull_meV_per_atom": 23, "magnetic_order": "none"}, "notes_on_the_results": {"notes": ["The valence band comes within 0.02 eV of its top at Γ too.", "HSE06 puts a band edge in another valley, so the masses may differ from these.", "The gap of these bands, 1.79 eV, is well under HSE06's with spin–orbit coupling, 3.10, so their edges may be other states than the real ones, or have other shapes."], "on_the_method": {"known_error": "We have no test on bands as narrow as its holes', whose masses depend strongly on the functional, and whose real carriers often hop as small polarons."}}, "run_times": {"this_property": ["r²SCAN+rVV10 single point with band energies, 5 runs (12 atoms, 24 k-points): from 10 s (bands at 38 k-points) to 31 s (bands at 253 k-points) on 16 vCPUs (Intel Xeon), summing to 1.7 min.", "r²SCAN+rVV10 single point with band energies (12 atoms, 24 k-points, bands at 28 k-points): 13 s on 4 vCPUs (Intel Xeon).", "BoltzTraP2, band interpolation and Boltzmann transport (12 atoms, 3 bands, 434 irreducible k-points): 15 s on 4 vCPUs (AMD EPYC).", "Together these used 29 vCPU-minutes."]}}